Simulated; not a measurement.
{"formula": "Yb2Co17", "space_group": "P6_3/mmc", "property": "electric field gradients and quadrupole couplings", "method": {"name": "r²SCAN", "program": "dft", "known_error": "In our tests on 74 crystals, none a known magnet or with a U, 83 quadrupole couplings lay typically 10% from the measured ones, but small ones can be far off, and in four salts with nearly degenerate d orbitals Fe's Mössbauer splittings were mostly 1.6 to 3 times too large."}, "notes": ["The gradients are for atoms at rest. Vzz is the tensor's principal value of largest size. A coupling is the size of eQVzz/h, for the isotope's tabulated quadrupole moment Q (Stone, IAEA, INDC(NDS)-0833, 2021). A site's number counts its element's sites in the structure's order.", "Spin–orbit coupling is left out, which can move the gradients at and beside Yb. In our tests it moved some heavy elements' by next to nothing, and Bi's in Bi₂Se₃ by over half.", "The gradients are those of the magnetic state, whose order, uneven filling of the orbitals or slight distortion can give a site a gradient or an asymmetry that the structure's symmetry forbids. Where it makes a site's atoms differ, the largest is given. An NQR line leaves out the hyperfine field of that order, which would split it.", "The remaining notes are on the crystal's structure and ground state.", "r²SCAN binds trivalent Yb too weakly, by about 0.6 eV for each Yb atom beyond its usual error, and divalent YbCl₂ by 0.4, in our tests against measurement. It also puts Yb's filled 4f levels too high, which narrows the gap of a compound of divalent Yb or closes it.", "r²SCAN can give a metal moments that are too large, or that the real one lacks, and can choose the wrong order."], "caution": "Some of these results are doubtful; see the notes after them.", "structure": {"cell": {"a": 8.241, "c": 8.041}, "sites": [["Yb", "2b", 0, 0, 0.25], ["Yb", "2c", "1/3", "2/3", 0.25], ["Co", "4f", "1/3", "2/3", 0.6073], ["Co", "6g", 0.5, 0, 0], ["Co", "12j", 0.3715, 0.0426, 0.25], ["Co", "12k", 0.1665, 0.333, 0.0166]], "relaxed_in": "r²SCAN", "starting_structure": "a calculated one from the Materials Project"}, "values": {"sites": {"Yb1": {"Vzz_1e21_V_per_m2": null}, "Yb2": {"Vzz_1e21_V_per_m2": null}, "Co1": {"Vzz_1e21_V_per_m2": 6.27, "asymmetry": 0.0, "Vzz_axis": "along c (towards a neighbouring Co)", "isotope": "59Co", "quadrupole_coupling_size_MHz": 63.7, "highest_NQR_line_MHz": 13.7}, "Co2": {"Vzz_1e21_V_per_m2": 6.93, "asymmetry": 0.77, "Vzz_axis": "at 71° to its shortest bond (to Co)", "isotope": "59Co", "quadrupole_coupling_size_MHz": 70.4, "highest_NQR_line_MHz": 14.1}, "Co3": {"Vzz_1e21_V_per_m2": 2.4, "asymmetry": 0.68, "Vzz_axis": "at right angles to c", "isotope": "59Co", "quadrupole_coupling_size_MHz": 24.3, "highest_NQR_line_MHz": 4.96}, "Co4": {"Vzz_1e21_V_per_m2": -6.14, "asymmetry": 0.78, "Vzz_axis": "at right angles to c", "isotope": "59Co", "quadrupole_coupling_size_MHz": 62.3, "highest_NQR_line_MHz": 12.5}}}, "ground_state": {"method": "r²SCAN", "program": "dft", "energy_above_hull_meV_per_atom": 0, "magnetic_order": "ferromagnetic", "kind_of_order_is_decided_in_this_method": false}, "notes_on_the_results": {"notes": ["In 10²¹ V/m², Vzz comes out as +4.31 (asymmetry 0.00) at Yb1 and +4.2 (asymmetry 0.00) at Yb2. That isn't given as a value, since the f shell may be partly filled, and this calculation can't be relied on for which of its orbitals are filled.", "By Löwdin's projections, Co1's d orbitals hold 7.76 electrons, and dxy + dx²−y² − (dxz + dyz)/2 − dz² is +0.13, with z along the axis of Vzz; Co2's d orbitals hold 7.76 electrons, and dxy + dx²−y² − (dxz + dyz)/2 − dz² is +0.10, with z along the axis of Vzz; Co4's d orbitals hold 7.74 electrons, and dxy + dx²−y² − (dxz + dyz)/2 − dz² is −0.05, with z along the axis of Vzz. These counts move charge from anions to cations, so they compare only between sites with like neighbours, and to about 0.03 electron. A positive imbalance makes Vzz more positive, but uneven p orbitals, which aren't counted, often outweigh it.", "The remaining notes are on the crystal's structure and ground state.", "The magnetic order is undecided, since a search that included doubled cells couldn't be completed, and an order in one may lie lower."]}, "run_times": {"this_property": ["r²SCAN single point with electric field gradients, with its SCF unconverged (38 atoms, 7×7×7 k-mesh, spin-polarised): 20 min on 16 vCPUs (Intel Xeon).", "r²SCAN single point with electric field gradients (38 atoms, 7×7×7 k-mesh, spin-polarised): 30 min on 32 vCPUs (Intel Xeon).", "r²SCAN single point with electric field gradients (38 atoms, 5×5×5 k-mesh, spin-polarised): 7.0 min on 16 vCPUs (Intel Xeon).", "r²SCAN single point (38 atoms, 6×6×6 k-mesh, spin-polarised): 14 min on 16 vCPUs (Intel Xeon).", "Together these used 27 vCPU-hours."]}}